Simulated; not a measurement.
{"formula": "NpPd5Al2", "space_group": "I4/mmm", "property": "relaxed structure and formation energy", "method": {"name": "r²SCAN", "program": "dft", "known_error": "On compounds of Pa to Cm in our tests, with or without rVV10, it missed over 50 measured formation enthalpies by 0.07 to 0.08 eV per atom and 147 volumes by 2.2% on average."}, "notes": ["A learned potential took the relaxation's first steps, and DFT finished it. No distortion of lower symmetry was looked for, except any that an order of spins or orbitals brings, so the crystal may be unstable against one.", "The values with spin–orbit coupling rest on a further run, with no atom moved and the spins started along c. All the others leave it out. With Pa to Cm we haven't tested the coupling's effect on the formation energy, which can differ much between functionals.", "The hull is built from a list of measured and predicted phases of these elements, in the same method. Most of those were relaxed by a learned potential and then loosely by DFT, which in a few left the potential's cell as it was.", "In our tests the cohesive energies of 22 transition metals missed by 0.4 eV per atom on average, and a compound carries its elements' errors in proportion.", "In our tests the cohesive energies of Th to Cm missed by up to 1 eV per atom.", "The states at the Fermi level are averaged over about 0.1 eV.", "A label such as Pd1 counts that element's sites, in the structure's order.", "Our list of phases has no other structure of this formula, so none was compared.", "A partly filled 5f shell has several states in r²SCAN, and a calculation can end in one that is up to 0.1 eV per atom above the lowest, with another gap and another ranking of the magnetic orders. In our tests, r²SCAN's volumes for metals with moments on uranium, plutonium or americium ran from 6% too small to 15% too large.", "The moments on neptunium are the spins alone, without the orbital moment, which opposes the spin and is usually as large or larger. The real moments on neptunium, and their order, may be quite different, and in many such metals they vanish.", "Neptunium has no stable isotope, so this crystal is radioactive.", "r²SCAN can give a metal moments that are too large, or that the real one lacks, and can choose the wrong order."], "values": {"formation_energy_eV_per_atom": -0.858, "energy_above_hull_meV_per_atom": 0, "cohesive_energy_eV_per_atom": 4.86, "band_gap_eV": 0.0, "states_at_fermi_level_per_eV_per_atom": 0.3, "unenhanced_sommerfeld_coefficient_mJ_per_K2_per_mol_of_atoms": 0.7, "density_g_per_cm3": 10.58, "volume_Å3_per_atom": 16.15, "magnetic_order": "antiferromagnetic", "kind_of_order_is_decided_in_this_method": true, "net_moment_μB_per_formula_unit": 0.0, "formation_energy_with_spin_orbit_eV_per_atom": -0.844, "band_gap_with_spin_orbit_eV": 0.0, "states_at_fermi_level_with_spin_orbit_per_eV_per_atom": 0.39, "dimensions_of_bonding": 3, "is_polar": false, "nearest_neighbours_Å": {"Pd–Al": 2.56, "Np–Pd": 2.94}, "neighbours": {"Np": "12 Pd (4 at 2.94 and 8 at 3.02 Å) [cuboctahedron]", "Pd1": "4 Np at 2.94 Å and 8 Pd at 3.02 Å [cuboctahedron]", "Pd2": "4 Al (2 at 2.56 and 2 at 2.62 Å), 7 Pd (4 at 2.94, 2 at 3.02 and 1 at 3.10 Å) and 2 Np at 3.02 Å", "Al": "8 Pd (4 at 2.56 and 4 at 2.62 Å) and 4 Al at 2.94 Å [distorted cuboctahedron]"}, "shortest_distances_of_other_pairs_Å": {"Np–Al": 3.8}, "lowest_mixture_of_other_formulas": [{"formula": "PdAl", "space_group": "P2_13", "share_of_atoms": 0.5, "formation_energy_eV_per_atom": -0.926, "structure_is_from": "the Materials Project"}, {"formula": "NpPd3", "space_group": "Pm-3m", "share_of_atoms": 0.5, "formation_energy_eV_per_atom": -0.72}], "energy_above_that_mixture_meV_per_atom": -35}, "measured": ["Measurements find no magnetic order (quoted by Ribeiro et al., arXiv:0709.3135, 2007).", "The measured effective moment of the f ion is 3.06 μB, along c, from the magnetic susceptibility (quoted by Pfleiderer, arXiv:0905.2625, 2009).", "The measured effective moment of the f ion is 3.22 μB, in the basal plane, from the magnetic susceptibility (quoted by Pfleiderer, arXiv:0905.2625, 2009).", "The measured superconducting critical temperature is 4.9 K (quoted by Onimaru et al., arXiv:0803.1078, 2008).", "The measured Sommerfeld coefficient is 200 mJ/K² per mole of formula units, from the heat capacity (Aoki et al., Journal of Physics Condensed Matter, 2009).", "Measured: Sommerfeld coefficient 25 mJ/(K²·mol of atoms).", "Measured: band gap 0 eV (ZrNi2Al5 type, a metal, no gap)."], "structure": {"cell": {"a": 4.151, "c": 14.994}, "sites": [["Np", "2a", 0, 0, 0], ["Pd", "2b", 0, 0, 0.5], ["Pd", "8g", 0, 0.5, 0.1467], ["Al", "4e", 0, 0, 0.2534]], "relaxed_in": "r²SCAN", "before_relaxation": {"source": "a calculated one from the Materials Project", "space_group": "I4/mmm", "cell": {"a": 4.147, "c": 14.909}, "sites": [["Np", "2a", 0, 0, 0], ["Pd", "2b", 0, 0, 0.5], ["Pd", "8g", 0, 0.5, 0.1454], ["Al", "4e", 0, 0, 0.2534]]}}, "notes_on_the_results": {"notes": ["The formation energy is relative to α-Np, fcc Pd (ferromagnetic in r²SCAN, unlike the real metal; the moments lower it by about 10 meV per atom) and fcc Al.", "The relaxed crystal is itself among the listed phases, one from the Materials Project, and the Materials Project or the COD lists a sample in its space group.", "Its electrons could fill whole bands, but these overlap the next by at least 1.21 eV. DFT can miss strong correlation in the 5f bands of neptunium, so the real states at the Fermi level may be quite different."]}, "run_times": {"relaxation_and_ground_state": ["r²SCAN single point, 5 runs (8 atoms, spin-polarised): from 13 s (64 k-points) to 59 s (800 k-points) on 4 vCPUs (AMD EPYC), summing to 2.9 min.", "r²SCAN single point, 6 runs (16 atoms, spin-polarised): from 14 s (196 k-points, light settings) to 5.8 min (400 k-points) on 16 vCPUs (AMD EPYC), summing to 11 min.", "r²SCAN relaxation, 4 runs (spin-polarised): from 43 s (8 atoms, 400 k-points, 6 steps) to 5.5 min (16 atoms, 400 k-points, 5 steps) on 16 vCPUs (AMD EPYC), summing to 13 min.", "r²SCAN single point with band energies (16 atoms, 400 k-points, bands at 277 k-points, spin-polarised): 6.7 min on 16 vCPUs (AMD EPYC).", "r²SCAN single point with density of states (16 atoms, 80 k-points, 640-point k-mesh for the density of states, spin-polarised): 2.6 min on 16 vCPUs (AMD EPYC).", "r²SCAN+SOC single point with density of states (16 atoms, 80 k-points, 640-point k-mesh for the density of states): 25 min on 16 vCPUs (AMD EPYC).", "Together these used 16 vCPU-hours."]}}